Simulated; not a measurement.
{"material": "amorphous Tb₀.₆Hf₀.₄O₁.₇ on GaN", "family": "amorphous insulators on GaN and silicon carbide", "design": {"channel": "GaN", "host": "Tb", "guest": "Hf", "share": 0.4, "nitrogen": 0}, "what": "one cell of amorphous Tb₀.₆Hf₀.₄O₁.₇", "formula": "Hf15Tb22O63", "method": "Quenched from the melt with the learned potential PET-MAD, which also gave the vibrations, and relaxed with its cell in r²SCAN (our DFT code). The gap with vibrations is from one snapshot, so its difference from the gap at rest is noisy. A gap is at Γ. It passes over one filled level for every 20 anions, and up to as many empty ones that are spread over fewer than ten atoms. The optical permittivity is from r²SCAN in VASP.", "check_against_measurements": {"summary": "Barriers for holes were compared with 18 photoemission values from three groups, mostly of simple oxides on GaN. A change of insulator within one group's values was 0.63 eV off, against 1.03 eV for predicting no change, but among the metal oxides alone it was hardly better than predicting no change. Barriers for electrons failed the same check (1.6 eV off, no better than no change), and oxynitrides, the interface's own dipole and the other properties are unchecked.", "properties": {"barrier for holes": {"bar": "missed, with an error in a change of 0.63 eV, where 0.5 was allowed and predicting no change gives 1.03", "least_change_taken_as_resolved": "0.65 eV"}}, "failed": {"barrier for electrons": "an error in a change of 1.63 eV, against a bar of 0.50 and 1.60 for predicting no change"}}, "known_limit": "Against 12 measured cases on GaN and SiC, ten of this method's conduction edges were within about 0.8 eV, as often high as low. MgO's was about 3 eV too low, and that of an oxide of Al and Ti 1.5 eV too high. So a change in the barrier for electrons between insulators was no better than predicting none. Where our DFT code holds a lanthanide's 4f shell in the core, it uses pslibrary's PAW files with an added f projector. That projector was set by agreement with VASP, so a repeat in VASP isn't wholly independent.", "caveats": ["The learned potential treated Tb as Y. DFT has Tb with its 4f shell in the core, so the edges leave out any 4f levels.", "By our own rule, a cell is partly crystallised if its cations' strongest Bragg peak is over half a perfect crystal's. Glassy ones have 0.15 to 0.4 of it, and some lie between.", "The hybrid's gaps of these glasses can miss those of real films by about 2 eV either way. Silica's is 9.9 eV against a measured 8.9 (Afanas'ev and Stesmans, 2000), and MgO's barriers on GaN are 2.3 eV for holes and 0.1 for electrons, against a measured 1.2 and 2.8 (Supardan and colleagues, 2019)."], "quench_ps": 14.1, "partly_crystallised": false, "density_g_cm3": 8.524, "optical_permittivity_zz": 4.013, "gap_ev": {"r2scan": 4.132, "hse06": 5.15, "dielectric_dependent_pbe0": 5.885, "dielectric_dependent_pbe0_with_vibrations": 5.815}, "cations": {"Hf": {"anions_around": 6.0, "median_bond_angstrom": 2.083}, "Tb": {"anions_around": 6.773, "median_bond_angstrom": 2.332}}, "largest_force_left_ev_angstrom": 0.052, "structure_from_learned_potential": {"lattice_angstrom": [[11.266, 0.0, 0.0], [0.0, 11.266, 0.0], [0.0, 0.0, 11.266]], "sites_fractional": [["Hf", 0.193, 0.3127, 0.4036], ["Hf", 0.702, 0.5865, 0.374], ["Hf", 0.893, 0.1183, 0.1056], ["Tb", 0.8135, 0.7737, 0.1311], ["Tb", 0.3874, 0.572, 0.5377], ["O", 0.736, 0.4979, 0.7724], ["O", 0.4298, 0.6676, 0.1149], ["Hf", 0.8577, 0.234, 0.3583], ["O", 0.3253, 0.1606, 0.8226], ["O", 0.1925, 0.2264, 0.1023], ["O", 0.5018, 0.9449, 0.8163], ["O", 0.6611, 0.7275, 0.9866], ["O", 0.6972, 0.4408, 0.0172], ["Hf", 0.6954, 0.9046, 0.4083], ["O", 0.8457, 0.8657, 0.2967], ["O", 0.1302, 0.837, 0.1117], ["O", 0.3413, 0.4378, 0.7032], ["O", 0.0707, 0.1571, 0.7839], ["Tb", 0.679, 0.9136, 0.9065], ["O", 0.8197, 0.841, 0.5203], ["Tb", 0.6686, 0.1446, 0.5968], ["O", 0.1635, 0.6662, 0.2813], ["Hf", 0.8933, 0.1254, 0.7999], ["O", 0.9739, 0.0836, 0.2676], ["Tb", 0.4226, 0.0735, 0.3944], ["O", 0.7398, 0.283, 0.4813], ["Tb", 0.9389, 0.5833, 0.8459], ["Tb", 0.137, 0.7256, 0.6575], ["O", 0.3469, 0.0461, 0.582], ["O", 0.4695, 0.6851, 0.6749], ["O", 0.2514, 0.1669, 0.3364], ["O", 0.7134, 0.7917, 0.7581], ["O", 0.9648, 0.7435, 0.7406], ["O", 0.9402, 0.6242, 0.2206], ["O", 0.9044, 0.9496, 0.858], ["Tb", 0.8352, 0.4563, 0.1406], ["Tb", 0.4401, 0.8802, 0.6439], ["O", 0.5044, 0.2171, 0.4962], ["O", 0.1772, 0.3552, 0.9105], ["O", 0.1813, 0.896, 0.7594], ["Tb", 0.806, 0.4248, 0.6075], ["O", 0.495, 0.5254, 0.9147], ["O", 0.1703, 0.5438, 0.5391], ["O", 0.054, 0.7645, 0.469], ["O", 0.1321, 0.9609, 0.3902], ["Hf", 0.5722, 0.5651, 0.0741], ["Hf", 0.8546, 0.871, 0.689], ["Tb", 0.3045, 0.5121, 0.8904], ["O", 0.9541, 0.2971, 0.151], ["O", 0.5188, 0.9541, 0.0607], ["Tb", 0.1742, 0.0391, 0.199], ["O", 0.0428, 0.0684, 0.0156], ["O", 0.3299, 0.9207, 0.287], ["Hf", 0.4333, 0.0553, 0.9308], ["O", 0.7532, 0.1876, 0.2081], ["O", 0.5057, 0.4615, 0.203], ["O", 0.2737, 0.0278, 0.0056], ["O", 0.2883, 0.7888, 0.55], ["O", 0.7528, 0.4154, 0.308], ["Tb", 0.0746, 0.8884, 0.9269], ["Tb", 0.5566, 0.3428, 0.3548], ["Tb", 0.4768, 0.8148, 0.2219], ["O", 0.6217, 0.751, 0.3621], ["O", 0.5837, 0.9759, 0.2854], ["O", 0.5651, 0.2381, 0.7359], ["O", 0.5748, 0.9657, 0.5279], ["Hf", 0.9577, 0.9394, 0.421], ["Tb", 0.025, 0.5782, 0.4027], ["Tb", 0.1415, 0.4105, 0.6868], ["Tb", 0.6758, 0.3125, 0.8722], ["O", 0.5799, 0.5101, 0.4738], ["O", 0.0001, 0.3213, 0.4251], ["O", 0.4982, 0.1884, 0.2461], ["O", 0.7703, 0.9815, 0.0783], ["O", 0.8079, 0.2545, 0.7143], ["O", 0.8416, 0.5751, 0.4771], ["O", 0.1484, 0.4283, 0.2655], ["O", 0.1992, 0.2567, 0.5776], ["O", 0.8097, 0.0667, 0.4352], ["Tb", 0.1629, 0.0517, 0.6365], ["Hf", 0.2255, 0.8008, 0.3851], ["Hf", 0.1817, 0.1722, 0.9301], ["Tb", 0.3292, 0.5416, 0.2424], ["O", 0.9903, 0.5005, 0.0198], ["O", 0.3487, 0.411, 0.406], ["O", 0.8286, 0.1954, 0.9468], ["O", 0.7082, 0.6183, 0.1899], ["O", 0.5637, 0.1679, 0.9849], ["O", 0.9559, 0.7346, 0.9966], ["Hf", 0.608, 0.0948, 0.1496], ["Hf", 0.1098, 0.3818, 0.0957], ["O", 0.98, 0.9917, 0.6011], ["Hf", 0.0813, 0.6653, 0.1172], ["O", 0.2142, 0.5421, 0.071], ["Tb", 0.6078, 0.637, 0.7976], ["Tb", 0.3955, 0.2501, 0.6549], ["O", 0.152, 0.594, 0.8047], ["O", 0.378, 0.6861, 0.3629], ["O", 0.7517, 0.0263, 0.7303], ["O", 0.9657, 0.4678, 0.6961]]}, "structure_after_r2scan": {"lattice_angstrom": [[11.489, -0.31, 0.252], [-0.31, 11.068, 0.011], [0.252, 0.011, 11.017]], "sites_fractional": [["Hf", 0.1974, 0.3243, 0.4118], ["Hf", 0.7221, 0.6134, 0.3863], ["Hf", 0.9022, 0.1164, 0.1035], ["Tb", 0.8151, 0.7802, 0.1441], ["Tb", 0.3743, 0.59, 0.5321], ["O", 0.7394, 0.4869, 0.734], ["O", 0.4306, 0.6607, 0.0662], ["Hf", 0.8716, 0.1994, 0.3663], ["O", 0.3206, 0.1636, 0.8149], ["O", 0.1917, 0.2272, 0.1], ["O", 0.5048, 0.9622, 0.8216], ["O", 0.6427, 0.7635, 0.0553], ["O", 0.7401, 0.4792, 0.9916], ["Hf", 0.6742, 0.8963, 0.4268], ["O", 0.8369, 0.8098, 0.3404], ["O", 0.1319, 0.8318, 0.0805], ["O", 0.3545, 0.4564, 0.7011], ["O", 0.0592, 0.1223, 0.7828], ["Tb", 0.6672, 0.9107, 0.9225], ["O", 0.725, 0.7784, 0.5658], ["Tb", 0.6509, 0.1367, 0.6122], ["O", 0.1694, 0.6698, 0.2588], ["Hf", 0.883, 0.1172, 0.8001], ["O", 0.9722, 0.0566, 0.2724], ["Tb", 0.4259, 0.0757, 0.3966], ["O", 0.7576, 0.2545, 0.4846], ["Tb", 0.8853, 0.5786, 0.8591], ["Tb", 0.121, 0.7159, 0.6478], ["O", 0.3357, 0.0594, 0.5804], ["O", 0.4409, 0.699, 0.7129], ["O", 0.2533, 0.1764, 0.3458], ["O", 0.7241, 0.7464, 0.8126], ["O", 0.9595, 0.7474, 0.752], ["O", 0.9484, 0.6083, 0.2201], ["O", 0.8785, 0.9438, 0.8688], ["Tb", 0.8333, 0.4455, 0.1548], ["Tb", 0.3925, 0.8948, 0.6743], ["O", 0.5122, 0.2288, 0.5045], ["O", 0.1489, 0.335, 0.9032], ["O", 0.1877, 0.8972, 0.7381], ["Tb", 0.8471, 0.4054, 0.5904], ["O", 0.54, 0.5168, 0.8869], ["O", 0.1734, 0.5369, 0.5309], ["O", 0.0565, 0.7555, 0.4533], ["O", 0.1388, 0.962, 0.3958], ["Hf", 0.592, 0.5781, 0.0566], ["Hf", 0.8317, 0.8488, 0.6963], ["Tb", 0.3574, 0.5887, 0.8732], ["O", 0.9627, 0.2887, 0.1672], ["O", 0.5258, 0.9817, 0.0579], ["Tb", 0.1879, 0.0429, 0.1933], ["O", 0.0473, 0.052, 0.0215], ["O", 0.3339, 0.927, 0.2724], ["Hf", 0.452, 0.0972, 0.9215], ["O", 0.7667, 0.1972, 0.2204], ["O", 0.5118, 0.4715, 0.1835], ["O", 0.2977, 0.0499, 0.0119], ["O", 0.2887, 0.7779, 0.5387], ["O", 0.7319, 0.4379, 0.3352], ["Tb", 0.0543, 0.8776, 0.9043], ["Tb", 0.5479, 0.3689, 0.358], ["Tb", 0.4888, 0.8201, 0.1959], ["O", 0.6129, 0.7546, 0.3365], ["O", 0.5848, 0.9841, 0.2958], ["O", 0.5419, 0.2167, 0.7633], ["O", 0.549, 0.9626, 0.538], ["Hf", 0.965, 0.9163, 0.4136], ["Tb", 0.0352, 0.5632, 0.3883], ["Tb", 0.1516, 0.4255, 0.7199], ["Tb", 0.6662, 0.3384, 0.8631], ["O", 0.5803, 0.5524, 0.4991], ["O", 0.9973, 0.3166, 0.4384], ["O", 0.5079, 0.2027, 0.2545], ["O", 0.7696, 0.9859, 0.0985], ["O", 0.7939, 0.2452, 0.7223], ["O", 0.8607, 0.576, 0.483], ["O", 0.1549, 0.4259, 0.264], ["O", 0.1956, 0.2667, 0.5899], ["O", 0.8096, 0.0296, 0.4432], ["Tb", 0.1504, 0.0547, 0.6102], ["Hf", 0.233, 0.7995, 0.3702], ["Hf", 0.1805, 0.1601, 0.9267], ["Tb", 0.3315, 0.5422, 0.2164], ["O", 0.9886, 0.4931, 0.0156], ["O", 0.3557, 0.4225, 0.4043], ["O", 0.8416, 0.1944, 0.9538], ["O", 0.7233, 0.6095, 0.1918], ["O", 0.5799, 0.2036, 0.0019], ["O", 0.9427, 0.7264, 0.999], ["Hf", 0.6173, 0.1104, 0.1575], ["Hf", 0.1103, 0.3803, 0.0835], ["O", 0.9661, 0.9515, 0.593], ["Hf", 0.0808, 0.6574, 0.0983], ["O", 0.2156, 0.5395, 0.0515], ["Tb", 0.618, 0.625, 0.6972], ["Tb", 0.3889, 0.2645, 0.6537], ["O", 0.1857, 0.6146, 0.7976], ["O", 0.3773, 0.6917, 0.3371], ["O", 0.7445, 0.0057, 0.726], ["O", 0.9768, 0.4797, 0.7136]]}, "run_times": ["r²SCAN and HSE06 on the channel's crystal in our DFT code (4 atoms): 11 s on 16 vCPUs (Intel Xeon).", "melt, quench and vibrations of the glass with PET-MAD, 6 runs (100 atoms): 2,439 to 3,209 s each on 4 vCPUs (AMD EPYC).", "r²SCAN relaxation of the glass in our DFT code, 6 runs (100 atoms): 208 to 530 s each on 16 vCPUs (AMD EPYC, Intel Xeon).", "levels of the glass in our DFT code, once with HSE06 and twice with dielectric-dependent PBE0, 6 runs (100 atoms): 342 to 630 s each on 16 vCPUs (AMD EPYC).", "melt and quench of the insulator on the channel with PET-MAD, 10 runs (285 atoms): 802 to 1,976 s each on 16 vCPUs (AMD EPYC, Intel Xeon).", "r²SCAN relaxation of the stack in our DFT code, 10 runs (375 atoms): 409 to 925 s each on 16 vCPUs (AMD EPYC, Intel Xeon)."]}